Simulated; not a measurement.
{"formula": "CrRuGa", "space_group": "I4mm", "property": "magnetocrystalline anisotropy and orbital moments", "method": {"name": "r²SCAN with spin–orbit coupling, in the projected form, by second variation, summed by tetrahedra", "program": "dft", "known_error": "On 20 ferromagnetic metals in our tests, given their measured structures and orders, it had the measured easy direction for 16 and the anisotropy constant within a factor of two for 10, but another order can reverse its sign. r²SCAN has no unique form for spins that can tilt. On 60 random magnets with small cells, in the DFT code but with smearing, older PAW data and coarser k-meshes, the spin–orbit part in its multicollinear form, which we trust less, differed from the projected form's by a median of 21%, and had the other sign for 6. In the projected form, second variation came within 10% of self-consistent runs for 56 of the 58 of those that had both."}, "notes": ["In the calculated order, spins are opposed in all of the Cr–Cr pairs at 3.05 Å and in none at 4.32 Å. The real crystal's pattern can be another.", "The anisotropy is for 0 K, and includes the dipolar energy. We haven't tested the orbital moments against measurements.", "The remaining notes are on the crystal's structure and ground state.", "r²SCAN puts the magnetic metals Cr, Fe and Co too low in energy beside many of their compounds, so one that has been made can seem unstable, most of all where that element is among its competing phases.", "r²SCAN can give a metal moments that are too large, or that the real one lacks, and can choose the wrong order.", "r²SCAN's large moments on Cr made several metals' volumes over 5% too large in our tests."], "structure": {"cell": {"a": 3.052, "c": 8.742}, "sites": [["Cr", "2a", 0, 0, 0], ["Ru", "2a", 0, 0, 0.3328], ["Ga", "2a", 0, 0, 0.6719]], "relaxed_in": "r²SCAN", "starting_structure": "a calculated one from the Alexandria database"}, "values": {"anisotropy_constant_MJ_per_m3": 0.55, "anisotropy_energy_meV_per_magnetic_atom": 0.14, "easy_axis": "c", "hard_axis": "[1 −1 0]", "direction_is_clear_of_the_k_point_error": true, "orbital_moments_μB": {"spins along c": {"Cr": 0.004, "Ru": 0.009}, "spins along [110]": {"Cr": 0.005, "Ru": 0.006}}}, "ground_state": {"method": "r²SCAN", "program": "dft", "energy_above_hull_meV_per_atom": 72, "magnetic_order": "antiferromagnetic"}, "notes_on_the_results": {"notes": ["Spin–orbit coupling is added to the collinear state by second variation. In r²SCAN the spin moments within atomic spheres are Cr ±2.69, Ru ±0.17 μB.", "The easiest direction is c. Spins along [110] cost 0.141 meV per magnetic atom more, and along [1 −1 0], the hardest, 0.204. The barrier between the first two is K = 0.55 MJ/m³, to within about 0.06 from the k-points and how they are summed. The order has less symmetry than the crystal, and this is for the domain whose spins are reversed by the shortest step along [1 −1 1] and kept by that along [111].", "In meV per magnetic atom, the energy along [110] less that along c is made of +0.113 from spin–orbit coupling in second variation with smearing, −0.001 from removing the smearing and +0.029 from the dipolar fields between the atoms (without a sample's shape). Half the change in each element's spin–orbit energy is Cr +0.084, Ru +0.027, Ga +0.009. That splits what two elements cause together equally between them, and would add up to the first part if second order were exact.", "Orbital moments are means over a site's atoms, projected on orthogonalised (Löwdin) atomic orbitals, in second variation, and positive where parallel to the atom's spin.", "The dipolar part is summed over the spin density of the run without spin–orbit coupling. It leaves out each atom's field on itself, taking an atom to be all the points that lie nearest to it. With touching spheres as the atoms, it would be +0.028 meV per magnetic atom, in place of +0.029.", "In its projected form, r²SCAN sees the spin density only along the direction that is being tested, so a tilt of the spins away from that direction has no exchange field.", "The finest k-mesh has 5,184 points. The directions' energies are summed on it by tetrahedra, which have no smearing but converge more slowly with the k-mesh. The density, the spin and orbital moments and the elements' shares have a Gaussian smearing of 0.1 eV. The PAW data and the cutoff, of 528 eV, are the defaults of the DFT code."]}, "run_times": {"this_property": ["r²SCAN single point (6 atoms, 648 k-points, spin-polarised): 28 s on 4 vCPUs (Intel Xeon).", "NumPy and SciPy, dipolar sum over the spin density: 2 s on 4 vCPUs (Intel Xeon).", "r²SCAN single point with force-theorem magnetic anisotropy, continued from the converged state (6 atoms, 648 k-points, 5,184-point k-mesh for the non-self-consistent bands, spin-polarised): 9.3 min on 4 vCPUs (Intel Xeon).", "Together these used 39 vCPU-minutes."]}}